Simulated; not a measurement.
{"material": "amorphous Ge₃₄Si₃₁Se₃₅", "family": "infrared chalcogenide glasses", "design": {"base": "Se", "second": "Ge", "second_percent": 34, "third": "Si", "third_percent": 31, "fourth": null, "fourth_percent": 0}, "nominal_atomic_percent": {"Ge": 34.0, "Se": 35.0, "Si": 31.0}, "method": "One cell of this glass, which learned potentials quenched from the melt and DFT then relaxed. One cell's values scatter about the glass's. The melts were cooled under a load, which was chosen to bring six trial glasses near their measured densities. So fast a quench leaves more disorder than a real glass has, and the composition may really crystallise or unmix. The cells were relaxed in r²SCAN+rVV10 at one k-point, without spin, first by VASP and then more tightly by our DFT code, which moved this cell's atoms by up to 0.52 Å. The density, the neighbours, the spectrum and HSE06's levels are our DFT code's, of the cells as it left them. The moduli, the formation energy and any dielectric constant are VASP's, of the cells as VASP had left them. A cell counts as relaxed if no force is over 0.15 eV/Å. A learned potential proposes how the ions follow a strain or a field, and directions in which it slides are pinned. That can leave one cell's modulus a fifth too high. The moduli are Voigt's averages, an upper bound. Neighbours are counted within 0.4 Å of the sum of their covalent radii but not across four-membered rings, and their means are over the atoms. The mean bond length averages each kind of bond's median. The formation energy is from the elements' crystals and molecules, whose runs had their own cutoff and k-meshes, with no correction. The electrons' responses are plain r²SCAN's. The spectrum is our DFT code's, of independent electrons on a 2×2×2 mesh, with the empty bands raised by HSE06's shift. Tauc's line is fitted where α is 100,000 to 400,000 per cm. The index is at 1550 nm, from that spectrum alone. The index leaves out the defects' absorption, below the Tauc gap or under 0.25 eV in r²SCAN. From that cut up to the foot of the range of Tauc's fit, or to 0.2 eV above the cut if that is higher, ε₂ is capped by a curve of Tauc's form, (1 − cut/E)², which is scaled to meet the spectrum there, so that ε₂ falls to zero with no step. That shape is a choice. The cut, and the share of ε₂ that the cap keeps, are the whole glass's. A nearly gapless cell's index can be a fifth from the others'. In plain r²SCAN this cell's gap is 0.44 eV at Γ, but 0.16 eV on the spectrum's mesh, so a gap at Γ overstates its band gap.", "check_against_measurements": {"summary": "Against measurements on chalcogenide films and glasses, this method's mean error, and its root-mean-square error in a change, were: density 3% low and 4% (32 cases, and 1 with no value); Young's modulus 14% low and 20% (32 cases); index 7% high and 11% (18 cases); dielectric constant κ 4% high and 24% (8 cases, and 2 with no value); Tauc gap 22% low and 29% (27 cases). Over amorphous materials of all sorts, they were 1% high and 2% for 50 bond lengths, and 1% high and 13% for 53 coordination numbers. Between like materials the Tauc gap did no better than predicting no change. There were too few cases to judge dielectric constant κ. No formation energy or thermal conductivity was compared. The check didn't have the cap on the spectrum, or our DFT code's relaxation, spectra and levels, so the errors with those are untested.", "properties": {"density": {"bar": "met", "least_change_taken_as_resolved": "10%"}, "Young's modulus": {"bar": "missed, with an error in a change of 20%, against a bar of 13% and 44% for predicting no change", "least_change_taken_as_resolved": "22%"}, "refractive index": {"bar": "missed, with an error in a change of 11%, against a bar of 3.5% and 22% for predicting no change", "least_change_taken_as_resolved": "13%"}, "mean bond length": {"bar": "missed, with an error in a change of 2.7% among films, against a bar of 2% and 22% for predicting no change", "least_change_taken_as_resolved": "4%"}, "mean coordination number": {"bar": "missed, with an error in a change of 13% (15% among films), against a bar of 10% and 69% for predicting no change", "least_change_taken_as_resolved": "17%"}}, "failed": {"Tauc gap, between like materials": "an error in a change of 29%, against a bar of 9% and 24% for predicting no change"}}, "atoms_in_the_cell": {"Ge": 34, "Se": 35, "Si": 31}, "density_g_per_cm3": 4.103, "youngs_modulus_gpa": null, "mean_coordination": 3.3, "mean_bond_length_angstrom": 2.396, "formation_energy_ev_per_atom": -0.08, "refractive_index": 3.277, "tauc_gap_ev": 1.031, "bulk_modulus_gpa": null, "shear_modulus_gpa": null, "hse06_gap_between_levels_at_gamma_ev": 0.678, "failures": ["It gave no response to a field. As VASP had left it, its gap in r²SCAN is under 0.25 eV, which is too narrow for a finite field."], "structure_from_the_learned_potential": {"cubic_cell_side_angstrom": 13.556, "positions_angstrom": {"Ge": [[3.827, 7.975, 1.763], [7.392, 0.822, 0.309], [11.742, 0.027, 1.526], [12.292, 12.015, 11.744], [2.576, 6.591, 0.221], [3.193, 4.375, 1.131], [2.373, 13.125, 10.951], [5.845, 3.516, 11.367], [0.583, 13.279, 1.11], [10.74, 11.97, 0.059], [2.187, 10.694, 11.252], [6.802, 5.616, 10.334], [6.139, 13.393, 8.169], [1.073, 0.338, 4.668], [4.158, 10.894, 12.734], [4.106, 4.489, 3.498], [7.49, 11.371, 11.363], [13.373, 9.421, 0.542], [5.89, 7.32, 12.135], [7.747, 10.994, 2.195], [8.757, 12.573, 4.032], [1.223, 11.022, 1.917], [0.435, 0.2, 12.248], [8.689, 5.846, 8.535], [5.033, 3.263, 0.113], [4.995, 0.931, 0.985], [0.204, 6.98, 0.793], [8.278, 12.084, 0.008], [6.206, 13.365, 10.677], [1.6, 0.516, 8.747], [9.263, 11.361, 9.698], [5.732, 10.764, 5.452], [4.389, 13.365, 12.34], [3.607, 10.404, 1.555]], "Se": [[11.864, 9.019, 8.337], [2.676, 3.625, 6.694], [3.842, 0.063, 5.453], [2.051, 0.954, 2.548], [5.205, 5.732, 8.374], [7.609, 1.679, 11.452], [5.039, 9.452, 9.218], [7.665, 5.836, 5.131], [0.755, 4.156, 12.04], [3.987, 2.659, 10.084], [0.448, 12.159, 7.839], [10.225, 0.117, 7.083], [5.401, 11.504, 3.005], [8.046, 2.805, 7.981], [10.938, 2.384, 11.544], [0.704, 3.832, 2.651], [6.182, 2.259, 4.779], [10.919, 5.342, 9.536], [13.405, 2.108, 9.048], [2.007, 9.92, 5.417], [8.862, 4.856, 13.239], [11.072, 12.869, 9.943], [5.364, 8.451, 5.594], [12.105, 11.105, 4.805], [2.769, 6.786, 3.734], [8.083, 8.257, 8.794], [11.212, 10.042, 1.369], [1.538, 7.56, 9.016], [9.212, 9.179, 5.527], [12.711, 6.576, 4.768], [10.889, 3.91, 6.57], [9.775, 7.474, 2.29], [12.229, 1.238, 4.82], [10.283, 8.397, 11.773], [3.558, 6.829, 11.653]], "Si": [[9.974, 9.123, 9.604], [4.417, 12.042, 7.046], [8.079, 4.295, 1.803], [0.745, 11.464, 4.282], [13.544, 9.971, 11.726], [2.29, 1.355, 6.565], [9.415, 2.115, 6.271], [9.198, 5.568, 3.433], [11.196, 4.825, 4.49], [8.096, 11.138, 5.791], [6.095, 2.039, 7.113], [10.91, 3.804, 13.341], [8.24, 1.406, 4.264], [11.17, 12.89, 3.725], [10.928, 2.266, 1.569], [2.735, 9.516, 9.278], [12.172, 3.084, 3.318], [13.203, 2.266, 11.321], [7.675, 8.452, 2.362], [6.036, 7.241, 1.075], [4.547, 3.57, 8.06], [2.344, 10.942, 7.472], [5.84, 4.992, 1.766], [8.344, 12.404, 7.725], [5.795, 9.655, 11.427], [8.639, 2.076, 2.029], [11.735, 6.734, 11.081], [7.399, 8.038, 4.667], [13.185, 8.288, 10.078], [0.57, 6.113, 3.017], [12.573, 5.438, 12.879]]}}, "structure_relaxed_by_dft": {"cubic_cell_side_angstrom": 13.518, "positions_angstrom": {"Ge": [[3.756, 7.774, 1.755], [7.387, 0.849, 0.334], [11.746, 0.06, 1.527], [12.287, 12.02, 11.721], [2.574, 6.333, 0.193], [2.671, 3.915, 0.676], [2.387, 13.103, 10.954], [5.866, 3.45, 11.328], [0.624, 13.263, 1.101], [10.71, 11.972, 0.052], [2.203, 10.67, 11.266], [6.769, 5.555, 10.305], [6.089, 13.362, 8.166], [1.147, 0.286, 4.631], [4.19, 10.851, 12.726], [3.925, 4.215, 3.007], [7.501, 11.363, 11.32], [13.329, 9.341, 0.582], [5.865, 7.285, 12.125], [7.757, 10.956, 2.188], [8.741, 12.564, 4.014], [1.243, 10.984, 1.862], [0.461, 0.287, 12.214], [8.614, 5.896, 8.513], [4.986, 3.449, 0.054], [5.026, 1.095, 0.949], [0.257, 6.92, 0.873], [8.256, 12.086, 0.02], [6.151, 13.314, 10.666], [1.64, 0.457, 8.723], [9.285, 11.367, 9.667], [5.724, 10.715, 5.381], [4.391, 13.333, 12.374], [3.6, 10.24, 1.564]], "Se": [[11.831, 8.963, 8.328], [2.668, 3.568, 6.604], [3.873, 0.015, 5.373], [2.14, 0.952, 2.512], [5.144, 5.706, 8.366], [7.615, 1.632, 11.347], [5.029, 9.483, 9.186], [7.64, 5.812, 5.129], [0.575, 4.398, 11.54], [3.933, 2.638, 10.086], [0.465, 12.064, 7.827], [10.158, 0.145, 7.065], [5.383, 11.468, 2.978], [8.017, 2.861, 7.958], [10.91, 2.329, 11.547], [0.728, 3.767, 3.051], [6.138, 2.303, 4.778], [10.782, 5.366, 9.625], [13.378, 2.043, 8.96], [1.999, 9.849, 5.362], [8.861, 4.829, 13.209], [11.138, 12.847, 9.847], [5.356, 8.409, 5.574], [12.082, 11.078, 4.804], [2.864, 6.56, 3.775], [8.019, 8.304, 8.775], [11.186, 10.068, 1.402], [1.506, 7.537, 9.003], [9.203, 9.17, 5.514], [12.669, 6.654, 4.841], [10.908, 3.906, 6.647], [9.756, 7.475, 2.287], [12.223, 1.211, 4.875], [10.211, 8.494, 11.769], [3.474, 7.143, 11.655]], "Si": [[9.924, 9.124, 9.563], [4.432, 11.992, 6.997], [8.145, 4.314, 1.842], [0.745, 11.403, 4.227], [13.512, 9.95, 11.747], [2.329, 1.306, 6.532], [9.391, 2.165, 6.265], [9.219, 5.579, 3.469], [11.182, 4.888, 4.587], [8.074, 11.118, 5.769], [6.07, 2.051, 7.109], [10.91, 3.792, 13.305], [8.212, 1.443, 4.258], [11.158, 12.871, 3.726], [10.948, 2.299, 1.61], [2.73, 9.484, 9.281], [12.115, 3.105, 3.439], [13.158, 2.328, 11.219], [7.633, 8.423, 2.348], [6.007, 7.178, 1.081], [4.487, 3.547, 8.063], [2.363, 10.871, 7.426], [5.911, 4.916, 1.719], [8.295, 12.387, 7.714], [5.833, 9.618, 11.406], [8.66, 2.091, 2.033], [11.631, 6.783, 11.135], [7.395, 8.012, 4.652], [13.131, 8.27, 10.099], [0.601, 6.065, 3.138], [12.523, 5.479, 12.872]]}}, "structure_as_vasp_had_left_it": {"cubic_cell_side_angstrom": 13.562, "positions_angstrom": {"Ge": [[3.761, 7.987, 1.727], [7.378, 0.81, 0.35], [11.738, 0.046, 1.546], [12.309, 12.004, 11.783], [2.54, 6.618, 0.151], [2.964, 4.318, 0.882], [2.362, 13.128, 10.972], [5.857, 3.484, 11.337], [0.576, 13.308, 1.129], [10.717, 11.989, 0.065], [2.197, 10.686, 11.255], [6.822, 5.588, 10.333], [6.161, 13.412, 8.204], [1.162, 0.291, 4.645], [4.158, 10.852, 12.732], [3.969, 4.343, 3.274], [7.524, 11.397, 11.37], [13.293, 9.408, 0.576], [5.887, 7.319, 12.144], [7.807, 10.973, 2.247], [8.819, 12.619, 4.048], [1.177, 11.019, 1.845], [0.431, 0.218, 12.273], [8.683, 5.903, 8.501], [5.0, 3.344, 0.04], [4.996, 0.996, 0.949], [0.176, 6.996, 0.822], [8.259, 12.096, 0.052], [6.189, 13.362, 10.697], [1.627, 0.497, 8.763], [9.327, 11.39, 9.726], [5.84, 10.774, 5.488], [4.39, 13.329, 12.365], [3.576, 10.432, 1.584]], "Se": [[11.881, 8.997, 8.358], [2.664, 3.573, 6.649], [3.921, 0.035, 5.45], [2.165, 0.908, 2.52], [5.192, 5.707, 8.377], [7.599, 1.675, 11.41], [5.044, 9.476, 9.195], [7.716, 5.834, 5.17], [0.702, 4.178, 12.026], [3.94, 2.642, 10.096], [0.487, 12.126, 7.838], [10.249, 0.233, 7.175], [5.506, 11.398, 3.102], [8.03, 2.911, 7.983], [10.914, 2.377, 11.577], [0.651, 3.784, 2.702], [6.202, 2.288, 4.806], [10.881, 5.351, 9.579], [13.44, 2.12, 9.057], [2.036, 9.929, 5.364], [8.797, 4.8, 13.236], [11.173, 12.883, 9.927], [5.438, 8.449, 5.651], [12.126, 11.144, 4.813], [2.805, 6.694, 3.715], [8.083, 8.319, 8.773], [11.127, 10.052, 1.381], [1.511, 7.564, 8.993], [9.275, 9.203, 5.475], [12.707, 6.585, 4.772], [10.951, 3.921, 6.609], [9.749, 7.429, 2.236], [12.333, 1.252, 4.874], [10.272, 8.429, 11.786], [3.516, 7.037, 11.598]], "Si": [[9.977, 9.138, 9.601], [4.494, 12.037, 7.06], [8.057, 4.293, 1.829], [0.745, 11.45, 4.223], [13.552, 9.952, 11.771], [2.334, 1.301, 6.565], [9.419, 2.19, 6.311], [9.2, 5.558, 3.434], [11.189, 4.847, 4.517], [8.184, 11.166, 5.829], [6.099, 2.056, 7.132], [10.875, 3.81, 13.367], [8.278, 1.433, 4.296], [11.206, 12.963, 3.787], [10.901, 2.276, 1.596], [2.739, 9.51, 9.263], [12.139, 3.083, 3.367], [13.17, 2.264, 11.329], [7.649, 8.424, 2.348], [5.98, 7.226, 1.071], [4.506, 3.554, 8.072], [2.395, 10.936, 7.436], [5.815, 4.975, 1.734], [8.401, 12.451, 7.755], [5.827, 9.66, 11.415], [8.62, 2.076, 2.052], [11.716, 6.743, 11.114], [7.438, 8.034, 4.664], [13.187, 8.279, 10.115], [0.574, 6.074, 3.035], [12.535, 5.453, 12.92]]}}, "notes_on_the_results": {"why_null": "Values of youngs_modulus_gpa, bulk_modulus_gpa and shear_modulus_gpa that aren't known to be sound are left out."}, "run_times": ["melt and quench on a learned NEP in LAMMPS, and an anneal on PET-MAD-S 1.6, 6 runs (100 atoms): 1,178 to 2,562 s each on 4 vCPUs (AMD EPYC, Intel Xeon).", "r²SCAN+rVV10 relaxation in our DFT code, 6 runs (100 atoms): 52 to 296 s each on 8 vCPUs (AMD EPYC, Intel Xeon).", "r²SCAN optical spectrum and HSE06 levels in our DFT code, 6 runs (100 atoms): 85 to 244 s each on 16 vCPUs (AMD EPYC)."]}